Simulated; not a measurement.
{"material": "amorphous SiO₂/largely crystalline HfO₂ with an oxide layer of 75% Ba and 25% La", "family": "dipole layers between amorphous silica and largely crystalline hafnia", "design": {"dopant": "Ba", "codopant": "La", "share": 25}, "added_cations_1e14_per_cm2": {"Ba": 5.44, "La": 1.81}, "method": "Learned potentials made this structure. NEP89 quenched the two films, and PET-MAD relaxed them, and then, with every mass set to 25 u, melted the middle of the stack at 5000 K, held it at 3200 K for 4.5 ps, cooled it to 1400 K in 9 ps and then to 100 K, and relaxed it. r²SCAN at 500 eV (PAW, Γ point, dipole correction) then relaxed it for up to 12 steps, towards 0.12 eV/Å. Atoms tagged 0 stayed where the potentials put them, and those tagged 2 moved as one body. The undoped stacks' and crystalline oxides' values were calculated beforehand in the DFT code, with the same PAW files. A threshold shift is the vacuum step of a blank, which is the same stack with a layer of HfO₂, less this stack's.", "check_against_measurements": "This method missed its check: for six elements, differences between mean shifts were 0.32 V off, where 0.25 was allowed and predicting no change gives 0.44. That supports a large change's direction, and not its size. The other quantities are unchecked. No measured shift was compared for Ba.", "limits": "There is no silicon channel, gate metal or fixed charge, and the layer was put at the interface by hand. The potentials have no explicit long-range electrostatics. PET-MAD's energies favour large dipoles more than r²SCAN's do, so it probably exaggerates differences between layers. The slab's free faces can set its gap. The melt's height is fixed by an assumed volume for each oxide, which the added thickness mostly repeats.", "note": "This is one small glass. Its step scatters from glass to glass by 0.6 to 1.2 V, depending on the layer, so only the mean of many is a prediction. A state's shares are as the DFT code divides it among the atoms, and another division would give other shares.", "zero_of_the_shifts": "The blank only adds HfO₂ to HfO₂, which should shift nothing, yet its vacuum step lies 0.26 ± 0.05 V from that of the stack with no layer, for an unknown cause. So the zero of these shifts is unsure by about that much, and those from the blank were mostly more negative than the measured ones.", "threshold_shift_of_all_cells_V": {"mean": -1.266, "standard_error": 0.076, "cells": 128, "mean_from_the_stack_with_no_layer": -1.001}, "r2SCAN": {"vacuum_step_hafnia_less_silica_eV": -0.119, "slab_gap_eV": 3.856, "highest_filled_state_shares": {"O": 0.91, "Si": 0.0, "Hf": 0.01, "La": 0.0, "Ba": 0.08}, "lowest_empty_state_shares": {"O": 0.59, "Si": 0.08, "Hf": 0.08, "La": 0.11, "Ba": 0.14}, "threshold_shift_V": -0.615, "largest_force_left_eV_per_angstrom": 0.097, "dopants": {"Ba": {"effective_coordination_number": 5.23, "oxygen_bond_angstrom": 2.695, "share_of_its_oxygens_on_Si": 0.43, "share_of_its_oxygens_on_Hf": 0.52}, "La": {"effective_coordination_number": 6.3, "oxygen_bond_angstrom": 2.45, "share_of_its_oxygens_on_Si": 0.15, "share_of_its_oxygens_on_Hf": 0.85}}, "Si_O_Si_bridges": 45, "oxygens_on_one_Si": 6, "O_O_bonds": 0}, "structure_from_the_learned_potentials": {"cell_angstrom": [10.5, 10.5, 30.0], "elements": "O O Si O O O O O O O Si O O O Si Si O O Si Si O O Si Si O O Si O Si Si O Si Si Si Si Si O Si Si O Si O Si O O O O O Si O O O O O O Si O O O O O O O Si O O Si O O O O O O Hf Hf Hf O O O Hf O O O O O Hf O O O Hf Hf Hf O O O Hf O O O O O Hf O O O O O O O Hf O O O O Hf O Hf O O Hf Hf O O O Hf O O O O O Hf O Hf Hf Hf Hf O Hf O O O Hf O Hf O O O O O La La Ba Ba Ba Ba Ba O O Ba O O", "tags": "10100010110100101111011010000011100011111111101011110000100000100001011122112221211122111112122221211212212122121111121221112222222111121112222111111111111111111", "positions_angstrom": [[8.351, 9.192, 10.064], [10.096, 2.97, 6.254], [1.233, 9.702, 11.412], [10.276, 7.886, 8.377], [8.275, 9.634, 7.734], [0.673, 5.413, 7.496], [8.23, 4.052, 10.704], [6.567, 9.819, 5.589], [1.167, 6.193, 9.904], [1.149, 0.636, 12.172], [7.968, 6.648, 6.603], [6.397, 5.958, 13.543], [10.433, 0.871, 7.798], [6.603, 4.826, 8.595], [6.553, 6.937, 12.304], [10.237, 1.318, 6.244], [1.342, 5.353, 12.38], [9.731, 2.006, 13.544], [7.976, 0.176, 10.738], [2.14, 5.449, 10.968], [8.426, 7.992, 5.747], [3.956, 1.735, 11.209], [5.584, 1.97, 11.505], [3.906, 7.888, 8.153], [3.388, 6.453, 11.255], [9.047, 0.356, 5.62], [1.273, 0.52, 8.63], [5.052, 3.951, 6.773], [8.095, 9.594, 6.121], [8.754, 8.41, 8.686], [5.829, 3.455, 10.831], [3.9, 7.976, 11.193], [3.217, 2.546, 9.984], [2.573, 0.771, 6.09], [4.541, 2.48, 7.224], [5.128, 10.182, 6.254], [2.708, 8.99, 11.836], [0.462, 2.103, 12.549], [9.087, 8.885, 12.758], [7.978, 7.746, 12.392], [6.767, 4.628, 10.21], [5.261, 8.042, 12.104], [1.519, 4.508, 13.793], [2.757, 4.046, 10.419], [0.274, 4.705, 14.824], [2.347, 10.496, 7.525], [6.432, 0.726, 10.777], [4.578, 6.407, 8.004], [9.319, 2.984, 10.114], [0.046, 2.925, 11.176], [6.546, 6.071, 10.902], [8.783, 1.434, 10.06], [7.896, 7.128, 8.172], [5.435, 1.147, 6.936], [3.135, 2.264, 6.428], [9.962, 4.317, 7.216], [8.475, 10.329, 12.25], [4.354, 2.448, 8.831], [2.32, 7.533, 7.914], [6.473, 6.124, 6.246], [8.878, 5.3, 6.493], [1.109, 0.936, 5.409], [4.12, 8.448, 9.665], [0.96, 6.769, 8.39], [9.624, 3.639, 8.663], [4.681, 8.892, 7.139], [5.628, 5.337, 7.396], [1.89, 1.814, 9.397], [3.78, 10.468, 5.33], [0.069, 8.695, 11.944], [1.674, 2.939, 13.284], [1.093, 9.909, 9.81], [5.713, 5.663, 22.659], [6.968, 2.161, 24.241], [0.509, 5.492, 20.534], [5.82, 2.057, 20.55], [8.436, 5.665, 22.846], [5.713, 2.162, 22.659], [5.676, 0.412, 24.616], [5.408, 2.608, 17.292], [5.674, 7.418, 24.615], [9.707, 0.485, 20.995], [1.649, 0.558, 20.278], [2.063, 5.699, 19.23], [0.421, 3.914, 24.607], [9.552, 7.414, 23.134], [4.595, 5.568, 19.049], [10.0, 7.377, 20.993], [7.15, 8.961, 18.89], [6.124, 9.682, 17.156], [8.413, 0.362, 19.11], [6.97, 9.16, 24.241], [5.012, 0.818, 16.521], [3.188, 2.164, 22.855], [5.716, 9.159, 22.657], [9.55, 3.914, 23.133], [0.422, 0.413, 24.608], [1.798, 3.832, 20.936], [8.438, 9.163, 22.847], [4.541, 3.904, 21.074], [6.955, 3.888, 20.444], [4.3, 7.416, 23.145], [9.54, 8.887, 14.285], [8.117, 7.412, 24.664], [2.862, 3.914, 24.667], [4.509, 7.464, 20.894], [5.674, 3.916, 24.616], [1.597, 2.958, 18.587], [8.115, 3.914, 24.659], [1.712, 9.162, 24.24], [9.749, 3.937, 20.863], [0.42, 7.414, 24.608], [3.802, 3.835, 17.156], [5.727, 8.596, 15.682], [5.99, 5.678, 20.516], [7.059, 0.369, 20.622], [3.247, 3.935, 19.492], [0.464, 5.658, 22.651], [9.857, 5.869, 18.861], [1.714, 5.661, 24.239], [6.969, 5.664, 24.24], [4.661, 9.033, 18.612], [4.608, 0.334, 21.041], [6.848, 1.967, 18.667], [9.551, 0.414, 23.135], [3.185, 9.166, 22.855], [2.861, 0.414, 24.67], [3.186, 5.665, 22.853], [0.46, 2.162, 22.653], [8.117, 0.412, 24.662], [4.302, 0.414, 23.146], [7.931, 0.085, 17.088], [8.516, 7.444, 19.462], [0.564, 9.394, 20.571], [5.766, 9.163, 20.537], [4.302, 3.916, 23.144], [4.385, 2.239, 19.098], [0.552, 2.228, 20.363], [1.94, 8.449, 19.523], [0.462, 9.159, 22.653], [8.434, 2.163, 22.846], [1.714, 2.163, 24.239], [2.86, 7.414, 24.668], [3.404, 7.311, 18.891], [2.771, 5.082, 14.64], [7.217, 6.032, 18.81], [5.866, 1.971, 13.069], [9.669, 1.911, 18.788], [2.875, 6.952, 16.98], [8.334, 3.962, 18.581], [1.711, 4.855, 16.841], [5.181, 6.027, 15.826], [1.442, 7.87, 14.62], [7.773, 3.705, 13.879], [10.012, 0.519, 15.606], [2.665, 0.307, 17.967], [9.704, 9.206, 19.052], [6.781, 3.76, 16.454], [4.13, 0.12, 14.092], [7.149, 7.431, 20.943], [1.968, 10.096, 15.469]]}, "structure_after_r2SCAN": {"cell_angstrom": [10.5, 10.5, 30.0], "elements": "O O Si O O O O O O O Si O O O Si Si O O Si Si O O Si Si O O Si O Si Si O Si Si Si Si Si O Si Si O Si O Si O O O O O Si O O O O O O Si O O O O O O O Si O O Si O O O O O O Hf Hf Hf O O O Hf O O O O O Hf O O O Hf Hf Hf O O O Hf O O O O O Hf O O O O O O O Hf O O O O Hf O Hf O O Hf Hf O O O Hf O O O O O Hf O Hf Hf Hf Hf O Hf O O O Hf O Hf O O O O O La La Ba Ba Ba Ba Ba O O Ba O O", "tags": "10100010110100101111011010000011100011111111101011110000100000100001011122112221211122111112122221211212212122121111121221112222222111121112222111111111111111111", "positions_angstrom": [[8.32, 9.198, 10.045], [10.096, 2.97, 6.254], [1.178, 9.68, 11.387], [10.276, 7.886, 8.377], [8.275, 9.634, 7.734], [0.673, 5.413, 7.496], [8.214, 4.051, 10.693], [6.567, 9.819, 5.589], [1.147, 6.201, 9.886], [1.126, 0.614, 12.136], [7.968, 6.648, 6.603], [6.339, 5.952, 13.495], [10.433, 0.871, 7.798], [6.603, 4.826, 8.595], [6.504, 6.946, 12.279], [10.237, 1.318, 6.244], [1.256, 5.32, 12.272], [9.689, 1.991, 13.477], [7.932, 0.177, 10.722], [2.123, 5.438, 10.921], [8.426, 7.992, 5.747], [3.936, 1.743, 11.197], [5.568, 1.982, 11.478], [3.906, 7.888, 8.153], [3.368, 6.438, 11.215], [9.047, 0.356, 5.62], [1.273, 0.52, 8.63], [5.052, 3.951, 6.773], [8.095, 9.594, 6.121], [8.754, 8.41, 8.686], [5.802, 3.471, 10.813], [3.859, 7.966, 11.171], [3.207, 2.546, 9.97], [2.573, 0.771, 6.09], [4.541, 2.48, 7.224], [5.128, 10.182, 6.254], [2.647, 8.955, 11.792], [0.431, 2.077, 12.508], [9.027, 8.881, 12.737], [7.921, 7.75, 12.35], [6.752, 4.638, 10.21], [5.214, 8.042, 12.069], [1.441, 4.493, 13.681], [2.752, 4.054, 10.358], [0.152, 4.664, 14.66], [2.347, 10.496, 7.525], [6.392, 0.735, 10.731], [4.578, 6.407, 8.004], [9.294, 2.974, 10.102], [0.038, 2.896, 11.127], [6.519, 6.086, 10.87], [8.742, 1.433, 10.042], [7.896, 7.128, 8.172], [5.435, 1.147, 6.936], [3.135, 2.264, 6.428], [9.962, 4.317, 7.216], [8.41, 10.327, 12.234], [4.354, 2.448, 8.831], [2.32, 7.533, 7.914], [6.473, 6.124, 6.246], [8.878, 5.3, 6.493], [1.109, 0.936, 5.409], [4.105, 8.463, 9.653], [0.96, 6.769, 8.39], [9.624, 3.639, 8.663], [4.681, 8.892, 7.139], [5.628, 5.337, 7.396], [1.886, 1.813, 9.383], [3.78, 10.468, 5.33], [-0.004, 8.698, 11.897], [1.654, 2.921, 13.209], [1.068, 9.898, 9.783], [5.484, 5.667, 22.371], [6.739, 2.165, 23.952], [0.293, 5.49, 20.264], [5.626, 2.052, 20.286], [8.207, 5.669, 22.557], [5.485, 2.166, 22.37], [5.447, 0.416, 24.327], [5.234, 2.614, 17.051], [5.445, 7.422, 24.326], [9.481, 0.487, 20.691], [1.426, 0.574, 20.025], [1.893, 5.738, 19.039], [0.192, 3.918, 24.319], [9.323, 7.417, 22.845], [4.407, 5.578, 18.766], [9.789, 7.386, 20.696], [6.974, 8.978, 18.621], [5.946, 9.687, 16.874], [8.204, 0.368, 18.847], [6.741, 9.164, 23.952], [4.856, 0.831, 16.284], [2.959, 2.168, 22.566], [5.487, 9.162, 22.369], [9.322, 3.917, 22.844], [0.193, 0.417, 24.319], [1.588, 3.83, 20.668], [8.209, 9.166, 22.558], [4.338, 3.916, 20.8], [6.739, 3.897, 20.163], [4.071, 7.42, 22.857], [9.476, 8.858, 14.254], [7.888, 7.415, 24.375], [2.634, 3.917, 24.379], [4.308, 7.465, 20.616], [5.446, 3.92, 24.327], [1.396, 2.983, 18.321], [7.886, 3.917, 24.371], [1.484, 9.166, 23.952], [9.53, 3.936, 20.565], [0.192, 7.417, 24.319], [3.63, 3.83, 16.912], [5.497, 8.633, 15.394], [5.794, 5.696, 20.236], [6.859, 0.361, 20.372], [3.064, 3.955, 19.25], [0.235, 5.661, 22.363], [9.689, 5.866, 18.558], [1.485, 5.665, 23.951], [6.74, 5.667, 23.952], [4.493, 9.011, 18.329], [4.393, 0.33, 20.729], [6.667, 1.944, 18.418], [9.322, 0.418, 22.846], [2.957, 9.17, 22.566], [2.633, 0.418, 24.381], [2.957, 5.669, 22.565], [0.232, 2.165, 22.364], [7.888, 0.416, 24.374], [4.073, 0.418, 22.858], [7.742, 0.084, 16.805], [8.321, 7.452, 19.168], [0.345, 9.401, 20.287], [5.576, 9.176, 20.262], [4.073, 3.92, 22.855], [4.202, 2.26, 18.835], [0.34, 2.235, 20.08], [1.76, 8.502, 19.262], [0.234, 9.162, 22.364], [8.205, 2.166, 22.558], [1.486, 2.167, 23.951], [2.631, 7.417, 24.38], [3.214, 7.338, 18.673], [2.664, 5.123, 14.504], [7.016, 6.052, 18.521], [5.858, 1.981, 13.033], [9.483, 1.897, 18.473], [2.69, 6.963, 16.77], [8.148, 3.964, 18.343], [1.506, 4.867, 16.679], [5.043, 6.02, 15.737], [1.393, 7.869, 14.565], [7.742, 3.724, 13.819], [9.916, 0.514, 15.549], [2.551, 0.323, 17.786], [9.524, 9.21, 18.735], [6.642, 3.766, 16.264], [3.993, 0.162, 13.911], [6.963, 7.439, 20.662], [1.876, 10.126, 15.307]]}, "run_times": ["melt and quench of 2 cells with the learned potential PET-MAD, 64 runs (161 atoms): 2,527 to 5,559 s each on 4 vCPUs (AMD EPYC, Intel Xeon).", "r²SCAN relaxation, 128 runs (161 atoms): 138 to 1,475 s each on 16 vCPUs (AMD EPYC, Intel Xeon).", "HSE06 single point, 4 runs (161 atoms): 414 to 770 s each on 16 vCPUs (AMD EPYC, Intel Xeon)."]}